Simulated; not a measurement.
{"formula": "YCuO3", "space_group": "P6_3cm", "property": "phonon spectrum", "method": {"name": "harmonic phonons by finite displacements in r²SCAN", "program": "Our DFT code for the forces and phonopy 4.13 for the interpolation, with our own scripts for the force constants and sums", "known_error": "In our tests of r²SCAN, 11 of 136 crystals with a measured structure had an imaginary mode, and in 7 crystals whose lowest mode was at 20i to 73i cm⁻¹, VASP's lay within 9 cm⁻¹ of it."}, "notes": ["The force constants are from frozen waves at 4 distinct wavevectors, on a superlattice that is at least 12 Å across.", "The electrons are smeared by 0.15 eV, which weakens any anomaly that comes from the Fermi surface.", "The zone's boundary is listed only where a wave doubles the cell.", "In a metal an imaginary mode can depend on the functional: in our test on a compound without moments, one of about 70i cm⁻¹ in r²SCAN was a real 75 in PBEsol.", "The k-points can move a metal's low modes far: in our tests a denser mesh raised one by half in one metal, and made a large imaginary one real in another.", "The dispersion's lines are in the reciprocal axes of the conventional cell, and run from Γ up to the wave that doubles the primitive cell. A point with * is interpolated, which is least sure for the lowest branches, and can make a real mode imaginary.", "A negative frequency is an imaginary one."], "caution": "Some of these results are doubtful; see the notes after them.", "values": {"has_imaginary_modes": true, "most_imaginary_frequency_cm-1": -187, "most_imaginary_at": "Γ", "highest_frequency_cm-1": 750, "optical_frequencies_at_gamma_cm-1": [-187, -187, -184, -184, -3, 64, 98, 98, 100, 132, 132, 132, 132, 138, 146, 146, 175, 179, 179, 191, 195, 197, 207, 207, 207, 211, 211, 225, 234, 234, 234, 234, 242, 258, 259, 259, 265, 265, 290, 291, 321, 324, 324, 325, 325, 335, 335, 337, 337, 358, 358, 388, 388, 392, 400, 400, 400, 401, 402, 402, 408, 414, 416, 416, 437, 441, 441, 460, 460, 462, 462, 498, 506, 509, 510, 603, 615, 615, 616, 616, 622, 658, 658, 659, 659, 671, 750], "frequencies_at_zone_boundary_cm-1": {"A": [-186, -186, -186, -186, 60, 60, 60, 60, 65, 65, 90, 90, 118, 118, 129, 129, 129, 129, 168, 168, 168, 168, 201, 201, 203, 203, 208, 208, 208, 208, 235, 235, 235, 235, 243, 243, 264, 264, 264, 264, 274, 274, 306, 306, 324, 324, 324, 324, 338, 338, 338, 338, 371, 371, 371, 371, 396, 396, 396, 396, 398, 398, 405, 405, 425, 425, 432, 432, 432, 432, 462, 462, 462, 462, 504, 504, 507, 507, 610, 610, 615, 615, 615, 615, 658, 658, 658, 658, 722, 722], "M": [53, 76, 81, 82, 92, 98, 98, 100, 116, 116, 120, 127, 143, 146, 147, 155, 157, 157, 158, 164, 165, 172, 194, 196, 206, 210, 212, 217, 221, 224, 228, 237, 246, 246, 248, 250, 253, 256, 275, 275, 278, 283, 283, 287, 289, 292, 301, 312, 327, 332, 332, 340, 342, 367, 370, 378, 380, 384, 388, 396, 416, 418, 419, 419, 428, 429, 436, 437, 440, 440, 445, 449, 462, 474, 481, 482, 497, 499, 602, 605, 620, 620, 636, 638, 647, 648, 663, 666, 708, 709], "L": [75, 75, 80, 80, 96, 96, 97, 97, 100, 100, 107, 107, 155, 155, 158, 158, 164, 164, 172, 172, 183, 183, 189, 189, 193, 193, 212, 212, 218, 218, 240, 240, 242, 242, 250, 250, 250, 250, 275, 275, 278, 278, 284, 284, 289, 289, 313, 313, 329, 329, 337, 337, 352, 352, 378, 378, 382, 382, 385, 385, 420, 420, 421, 421, 433, 433, 436, 436, 438, 438, 445, 445, 470, 470, 477, 477, 498, 498, 611, 611, 613, 613, 621, 621, 664, 664, 687, 687, 688, 688]}, "dispersion_cm-1": {"(ζ, 0, 0)": {"ζ = 0": [-187, -187, -184, -184, -3, 0, 0, 0, 64, 98, 98, 100, 132, 132, 132, 132, 138, 146, 146, 175, 179, 179, 191, 195, 197, 207, 207, 207, 211, 211, 225, 234, 234, 235, 235, 242, 258, 259, 259, 265, 265, 290, 291, 321, 324, 324, 325, 325, 335, 335, 337, 337, 358, 358, 388, 388, 392, 400, 400, 400, 401, 402, 402, 408, 414, 416, 416, 437, 441, 441, 460, 460, 462, 462, 498, 506, 509, 510, 603, 615, 615, 616, 616, 622, 658, 658, 659, 659, 671, 750], "ζ = 1/4*": [-95, -89, -23, -18, 37, 60, 61, 75, 101, 106, 113, 115, 118, 121, 125, 129, 140, 144, 160, 179, 183, 184, 188, 191, 192, 196, 197, 200, 202, 207, 212, 215, 230, 232, 239, 243, 255, 264, 271, 272, 284, 295, 300, 302, 303, 306, 311, 331, 332, 333, 337, 341, 359, 365, 365, 388, 389, 391, 393, 398, 408, 410, 413, 415, 417, 426, 435, 439, 441, 442, 450, 450, 455, 456, 497, 499, 504, 504, 601, 610, 616, 619, 625, 630, 650, 659, 662, 665, 676, 738], "ζ = 1/2": [53, 76, 81, 82, 92, 98, 98, 100, 116, 116, 120, 127, 143, 146, 147, 155, 157, 157, 158, 164, 165, 172, 194, 196, 206, 210, 212, 217, 221, 224, 228, 237, 246, 246, 248, 250, 253, 256, 275, 275, 278, 283, 283, 287, 289, 292, 301, 312, 327, 332, 332, 340, 342, 367, 370, 378, 380, 384, 388, 396, 416, 418, 419, 419, 428, 429, 436, 437, 440, 440, 445, 449, 462, 474, 481, 482, 497, 499, 602, 605, 620, 620, 636, 638, 647, 648, 663, 666, 708, 709]}, "(ζ, ζ, 0)": {"ζ = 0": [-187, -187, -184, -184, -3, 0, 0, 0, 64, 98, 98, 100, 132, 132, 132, 132, 138, 146, 146, 175, 179, 179, 191, 195, 197, 207, 207, 207, 211, 211, 225, 234, 234, 235, 235, 242, 258, 259, 259, 265, 265, 290, 291, 321, 324, 324, 325, 325, 335, 335, 337, 337, 358, 358, 388, 388, 392, 400, 400, 400, 401, 402, 402, 408, 414, 416, 416, 437, 441, 441, 460, 460, 462, 462, 498, 506, 509, 510, 603, 615, 615, 616, 616, 622, 658, 658, 659, 659, 671, 750], "ζ = 1/3*": [70, 70, 85, 86, 86, 88, 102, 102, 120, 120, 120, 122, 142, 145, 145, 162, 162, 164, 166, 166, 171, 173, 173, 175, 208, 208, 216, 218, 218, 235, 242, 242, 245, 245, 257, 257, 262, 262, 265, 272, 272, 275, 299, 299, 306, 306, 307, 310, 310, 315, 332, 338, 338, 370, 370, 375, 375, 387, 391, 391, 417, 417, 422, 422, 427, 432, 432, 433, 439, 439, 443, 445, 474, 474, 484, 488, 490, 490, 605, 605, 608, 636, 641, 641, 642, 642, 649, 698, 698, 698], "ζ = 1/2": [53, 76, 81, 82, 92, 98, 98, 100, 116, 116, 120, 127, 143, 146, 147, 155, 157, 157, 158, 164, 165, 172, 194, 196, 206, 210, 212, 217, 221, 224, 228, 237, 246, 246, 248, 250, 253, 256, 275, 275, 278, 283, 283, 287, 289, 292, 301, 312, 327, 332, 332, 340, 342, 367, 370, 378, 380, 384, 388, 396, 416, 418, 419, 419, 428, 429, 436, 437, 440, 440, 445, 449, 462, 474, 481, 482, 497, 499, 602, 605, 620, 620, 636, 638, 647, 648, 663, 666, 708, 709]}, "(0, 0, ζ)": {"ζ = 0": [-187, -187, -184, -184, -3, 0, 0, 0, 64, 98, 98, 100, 132, 132, 132, 132, 138, 146, 146, 175, 179, 179, 191, 195, 197, 207, 207, 207, 211, 211, 225, 234, 234, 235, 235, 242, 258, 259, 259, 265, 265, 290, 291, 321, 324, 324, 325, 325, 335, 335, 337, 337, 358, 358, 388, 388, 392, 400, 400, 400, 401, 402, 402, 408, 414, 416, 416, 437, 441, 441, 460, 460, 462, 462, 498, 506, 509, 510, 603, 615, 615, 616, 616, 622, 658, 658, 659, 659, 671, 750], "ζ = 1/4*": [-187, -187, -185, -185, 30, 30, 34, 54, 75, 85, 85, 90, 128, 131, 131, 131, 131, 150, 155, 155, 177, 177, 195, 198, 203, 206, 207, 207, 210, 210, 233, 235, 235, 235, 235, 244, 261, 261, 263, 265, 265, 286, 296, 316, 324, 324, 324, 324, 337, 337, 338, 338, 362, 362, 382, 382, 394, 398, 398, 398, 398, 401, 401, 407, 417, 423, 423, 433, 439, 439, 461, 461, 462, 462, 499, 507, 508, 509, 605, 615, 615, 615, 615, 616, 658, 658, 659, 659, 690, 743], "ζ = 1/2": [-186, -186, -186, -186, 60, 60, 60, 60, 65, 65, 90, 90, 118, 118, 129, 129, 129, 129, 168, 168, 168, 168, 201, 201, 203, 203, 208, 208, 208, 208, 235, 235, 235, 235, 243, 243, 264, 264, 264, 264, 274, 274, 306, 306, 324, 324, 324, 324, 338, 338, 338, 338, 371, 371, 371, 371, 396, 396, 396, 396, 398, 398, 405, 405, 425, 425, 432, 432, 432, 432, 462, 462, 462, 462, 504, 504, 507, 507, 610, 610, 615, 615, 615, 615, 658, 658, 658, 658, 722, 722]}}, "density_of_states": {"bin_width_cm-1": 40, "percent_of_modes": [0, 4, 8, 6, 9, 9, 8, 7, 6, 8, 10, 6, 4, 0, 0, 7, 4, 2, 0], "percent_imaginary": 1.3}, "mean_frequency_cm-1": null, "zero_point_energy_meV_per_atom": null, "vibrational_entropy_J_per_K_mol_atoms": null, "isochoric_heat_capacity_J_per_K_mol_atoms": null}, "structure": {"cell": {"a": 6.195, "c": 10.995}, "sites": [["Y", "2a", 0, 0, 0], ["Y", "4b", "1/3", "2/3", 0.0369], ["Cu", "6c", 0.3335, 0, 0.2719], ["O", "2a", 0, 0, 0.2883], ["O", "4b", "1/3", "2/3", 0.259], ["O", "6c", 0.3138, 0, 0.1085], ["O", "6c", 0.3523, 0, 0.4357]], "relaxed_in": "r²SCAN", "starting_structure": "a calculated one from the Alexandria database"}, "ground_state": {"method": "r²SCAN", "program": "our DFT code", "energy_above_hull_meV_per_atom": 70, "magnetic_order": "none"}, "notes_on_the_results": {"notes": ["The imaginary modes weren't calculated again with more k-points, although too few can make one where the bands are steep.", "There are imaginary modes at 2 of the 4 wavevectors that were calculated. The lowest calculated mode is 187i cm⁻¹ at Γ. It has 75% of its kinetic energy on O and 25% on Cu, and moves the atoms mostly perpendicular to c. O moves furthest. So the crystal, as calculated, would distort at 0 K, unless zero-point motion prevents it. Heat can make such a structure stable, which harmonic phonons can't show.", "The sums over the modes don't count as values, since they need every mode to be real. With every imaginary mode, which is 1.3% of all, taken as a real one of the same size, the sums over the zone give a mean frequency of 326 cm⁻¹, a zero-point energy of 60.5 meV per atom, and at 298 K an entropy of 20.9 and a heat capacity of 19.9 J/(K·mol of atoms). The lowest gap in the spectrum runs from 510 to 601 cm⁻¹.", "It's calculated as a metal, without LO–TO splitting, so if the real crystal has a gap, the top of each band of modes may be too low.", "The remaining notes are on the crystal's structure and ground state.", "Another structure of this formula, one from Alexandria in space group Pbcm, lies 62 meV per atom below the crystal.", "The ground state's bands, in r²SCAN, touch or overlap only slightly, and that functional can close a real gap."]}, "run_times": {"this_property": ["Our DFT code, r²SCAN single point (30 atoms, 144 k-points): 92 s on 4 vCPUs (Intel Xeon).", "Our DFT code, r²SCAN single point, 80 runs: from 24 s (30 atoms, 144 k-points) to 5.0 min (60 atoms, 72 k-points) on 16 vCPUs, summing to 2.7 h.", "phonopy, phonon spectrum and thermal properties from given force constants (30 atoms): 3 s on 4 vCPUs (Intel Xeon).", "phonopy, phonon density of states from given force constants (30 atoms): 2 s on 4 vCPUs (Intel Xeon).", "phonopy, phonon dispersion from given force constants (30 atoms): 2 s on 4 vCPUs (Intel Xeon).", "Together these used 43 vCPU-hours."]}}